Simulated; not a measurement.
{"formula": "LiZr2(PO4)3", "space_group": "R-3c", "property": "lattice thermal conductivity", "of": {"temperature_K": 300}, "method": {"name": "harmonic phonons by finite displacements in r²SCAN", "program": "Our DFT code for the forces and phonopy 4.13 for the interpolation, with our own scripts for the force constants and sums", "known_error": "In our tests of r²SCAN, 11 of 136 crystals with a measured structure had an imaginary mode, and in 7 crystals whose lowest mode was at 20i to 73i cm⁻¹, VASP's lay within 9 cm⁻¹ of it."}, "notes": ["Wavevectors q are in the reciprocal axes of the conventional cell.", "The remaining notes are on the crystal's structure and ground state.", "A real form can lie above another if it is made at high pressure or temperature. DFT can also misrank two forms, as r²SCAN puts rutile above anatase, and hcp Co above bcc.", "The gap in r²SCAN is typically 20 to 30% too narrow, by our tests."], "caution": "Some of these results are doubtful; see the notes after them.", "values": {"conductivity_W_per_m_K": null}, "structure": {"cell": {"a": 8.852, "c": 21.896}, "sites": [["Li", "6b", 0, 0, 0], ["Zr", "12c", 0, 0, 0.1424], ["P", "18e", 0.2941, 0, 0.25], ["O", "36f", 0.0018, 0.1949, 0.307], ["O", "36f", 0.0205, 0.1906, 0.92]], "relaxed_in": "r²SCAN", "starting_structure": "a calculated one from the Materials Project"}, "ground_state": {"method": "r²SCAN", "program": "our DFT code", "energy_above_hull_meV_per_atom": 18, "magnetic_order": "none"}, "notes_on_the_results": {"notes": ["No conductivity was calculated, since the Boltzmann equation needs every phonon to be real.", "There are imaginary modes at 4 of the 4 wavevectors that were calculated. The lowest calculated mode is 112i cm⁻¹ at q = (0, 1/2, 1). It has 76% of its kinetic energy on Li and 19% on O, and moves the atoms mostly perpendicular to c. Li moves furthest. So the crystal would distort at 0 K, unless zero-point motion prevents it. Heat can make such a structure stable, which harmonic phonons can't show.", "The remaining notes are on the crystal's structure and ground state.", "The crystal lies 18 meV per atom above another structure of this formula, a measured one (COD 1520927) in space group P2_1/c."]}, "run_times": {"this_property": ["Our DFT code, r²SCAN single point (36 atoms, 32 k-points): 24 s on 4 vCPUs (Intel Xeon).", "Our DFT code, r²SCAN single point, 85 runs: from 12 s (36 atoms, 32 k-points) to 46 s (72 atoms, 16 k-points) on 16 vCPUs, summing to 33 min.", "Our DFT code, r²SCAN DFPT permittivity and Born charges with their ground state (36 atoms, 3×3×3 k-mesh, further k-points of its own for the field's response): 16 s on 16 vCPUs (AMD EPYC).", "phonopy, phonon spectrum and thermal properties from given force constants (36 atoms): 12 s on 4 vCPUs (AMD EPYC).", "phonopy, phonon density of states from given force constants (36 atoms): 6 s on 4 vCPUs (AMD EPYC).", "Together these used 8.9 vCPU-hours."]}}